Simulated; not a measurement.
{"formula": "MgSiP2", "space_group": "I-42d", "property": "point defect", "of": {"defect": "interstitial P"}, "method": {"name": "HSE06 supercell at one k-point, with the atoms held where r²SCAN left them after a search in PBEsol, and corrected for its size", "program": "VASP 6.6.1, with our DFT code for the band gap and the permittivities, and pydefect 0.10.1 for the correction", "known_error": "This sort of defect wasn't checked systematically, but donors' levels deeper than 0.1 eV were 0.3 eV from measured ones on average, and anion vacancies' 0.5 eV."}, "notes": ["Charges from +3 to −3 were calculated, in a supercell of 48 atoms whose images lie 10.4 Å apart. There, at one mean-value k-point, away from Γ, VASP relaxed 24 defect structures with PBEsol, and then, with r²SCAN, the best at each charge that the defect held. A relaxation stops, often at its first step in the second functional, once it is predicted to gain under 4 meV more in the first or 8 meV in the second, and that gain is counted. One that runs out of steps may have up to 50 meV left. The size correction (after Kumagai and Oba) uses a static permittivity of 10.0 to 10.4 by axis.", "Each charge's spin was chosen in PBEsol, at a k-point that splits degenerate levels, so a higher one may be the true one. Only its likeliest places were calculated, so a lower one may have been missed. Only the nearest neighbours are listed, so longer bonds may be left out.", "The remaining notes are on the crystal's structure and ground state.", "The gap in r²SCAN is typically 20 to 30% too narrow, by our tests."], "caution": "Some of these results are doubtful; see the notes after them.", "values": {"host_band_gap_eV": 2.0, "stable_charges": [3, 1, 0, -1], "transition_levels": [{"charges": "+3/+1", "above_valence_band_eV": 0.2, "below_conduction_band_eV": 1.8}, {"charges": "+1/0", "above_valence_band_eV": 1.12, "below_conduction_band_eV": 0.88}, {"charges": "0/-1", "above_valence_band_eV": 1.28, "below_conduction_band_eV": 0.73}]}, "structure": {"cell": {"a": 5.722, "c": 10.192}, "sites": [["Mg", "4a", 0, 0, 0], ["Si", "4b", 0, 0, 0.5], ["P", "8d", 0.2927, 0.25, 0.125]], "relaxed_in": "r²SCAN", "starting_structure": "a calculated one from the Open Quantum Materials Database"}, "ground_state": {"method": "r²SCAN", "program": "our DFT code", "energy_above_hull_meV_per_atom": 0, "magnetic_order": "none"}, "notes_on_the_results": {"notes": ["VASP then ran HSE06 on five of the defect's structures and on the perfect cell, with the atoms held. Those are the states that were stable in r²SCAN or might become so, and the hybrid hasn't tested any other charge. The valence-band top is the perfect cell's highest level, moved by r²SCAN's step from its k-point to the true top, and the gap of 2.0 eV is HSE06's by our DFT code.", "As the Fermi level rises through the gap, the defect's charge goes from +3 to +1, then 0, then −1. (+3/+1) lies 0.20 eV above the valence-band top and 1.80 eV below the conduction-band bottom. It takes more than one electron at once (negative U), and there the charge +2 lies 0.39 eV higher. (+1/0) lies 1.12 eV above the valence-band top and 0.88 eV below the conduction-band bottom. (0/−1) lies 1.28 eV above the valence-band top and 0.73 eV below the conduction-band bottom.", "Counting from the valence-band top, the study from r²SCAN's energies, in the same gap, has (+3/+1) at 0.14 eV; (+1/0) at 1.01 eV; (0/−1) at 1.31 eV.", "At a charge of −1, it has 1 P at 2.13 Å and 1 Si at 2.14 Å, and one P atom has moved 0.8 Å away from it. At a charge of 0, with one unpaired electron and 50% of the atoms' spin on one P, it has 1 P at 2.10 Å and 1 Si at 2.17 Å, and one P atom has moved 0.7 Å away from it. At a charge of +1, it has 2 P at 2.12 to 2.33 Å and 1 Si at 2.17 Å, and one P atom has moved 0.8 Å off its site. At a charge of +3, it has 2 P at 2.23 to 2.28 Å, 1 Si at 2.31 Å and 1 Mg at 2.61 Å, and one P atom has moved 1.5 Å off its site.", "That near the valence-band top, and at so high a charge, (+3/+1) may not lie in the gap at all, given the error of the correction for the cell's size.", "The charge 0 is stable by only 0.08 eV, which is within this method's error, so it may not be stable at all."]}, "run_times": {"this_property": ["Our DFT code, r²SCAN single point (8 atoms, 75 k-points): 5 s on 4 vCPUs (AMD EPYC).", "Our DFT code, HSE06 single point with band energies (8 atoms, 75 k-points, bands at 4 k-points): 31 s on 16 vCPUs (AMD EPYC).", "Our DFT code, r²SCAN single point with band energies (8 atoms, 5×5×5 k-mesh, bands at 4 k-points): 7 s on 4 vCPUs (AMD EPYC).", "Our DFT code, r²SCAN DFPT Γ-point phonons, permittivity and Born charges with their ground state (8 atoms, 5×5×5 k-mesh, 5×5×5 k-mesh for the density and further k-points of its own for the field's response): 1.8 min on 4 vCPUs (Intel Xeon).", "pydefect, finite-size charge corrections, 32 runs: 2 to 3 s each on 4 vCPUs, summing to 65 s.", "Its runs, timed or not, include those on the perfect crystal, and the semilocal search for the defect's structures."]}}